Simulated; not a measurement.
{"formula": "V3Sb(PO4)6", "space_group": "P1", "property": "magnetic ground state among collinear orders", "method": {"name": "r²SCAN", "program": "dft", "known_error": "On insulators without a U in our tests, it told rightly whether a magnet has a net moment or is an antiferromagnet in 124 of 135, missed measured ordered moments by 0.4 μB on average, and gave an order to 9 of 22 that really have none. Its competing phases and elements may have used one too. Put on one zero, their energies agreed within 0.13 meV per atom in nine of ten, but about one magnetic run in fifty ended in another state."}, "notes": ["The moments are spins alone, and a site's is that within a sphere whose radius is about 0.4 of its atom's shortest bond.", "A label such as V2 counts that element's sites, in the structure's order.", "The values with spin–orbit coupling rest on a further run, with no atom moved and the spins started along c. All the others leave it out."], "caution": "Some of these results are doubtful; see the notes after them.", "structure": {"cell": {"a": 8.293, "b": 8.331, "c": 8.68, "alpha": 61.4, "beta": 61.88, "gamma": 60.16}, "sites": [["V", "1a", 0, 0, 0], ["V", "1a", 0.2125, 0.2191, 0.3569], ["V", "1a", 0.7179, 0.7203, 0.8423], ["Sb", "1a", 0.5028, 0.5036, 0.4879], ["P", "1a", 0.1033, 0.3961, 0.6682], ["P", "1a", 0.3275, 0.8939, 0.1666], ["P", "1a", 0.3888, 0.831, 0.675], ["P", "1a", 0.6132, 0.3213, 0.1738], ["P", "1a", 0.8273, 0.106, 0.6728], ["P", "1a", 0.8928, 0.6123, 0.1709], ["O", "1a", 0.0152, 0.113, 0.5113], ["O", "1a", 0.0485, 0.4105, 0.2015], ["O", "1a", 0.0569, 0.2273, 0.8406], ["O", "1a", 0.0954, 0.3901, 0.4998], ["O", "1a", 0.1274, 0.9612, 0.1433], ["O", "1a", 0.2297, 0.8538, 0.8558], ["O", "1a", 0.3095, 0.3756, 0.6457], ["O", "1a", 0.3289, 0.0401, 0.2206], ["O", "1a", 0.3414, 0.6933, 0.3234], ["O", "1a", 0.3693, 0.0223, 0.5193], ["O", "1a", 0.3731, 0.6747, 0.6386], ["O", "1a", 0.411, 0.322, 0.2164], ["O", "1a", 0.4846, 0.8721, 0.987], ["O", "1a", 0.5891, 0.7535, 0.6999], ["O", "1a", 0.6314, 0.326, 0.3414], ["O", "1a", 0.652, 0.4891, 0.0041], ["O", "1a", 0.6657, 0.3119, 0.6494], ["O", "1a", 0.7017, 0.6267, 0.3361], ["O", "1a", 0.7642, 0.959, 0.6827], ["O", "1a", 0.7669, 0.1268, 0.146], ["O", "1a", 0.8475, 0.6676, 0.9969], ["O", "1a", 0.862, 0.0502, 0.8526], ["O", "1a", 0.9575, 0.5906, 0.6974], ["O", "1a", 0.9579, 0.7656, 0.1499]], "relaxed_in": "r²SCAN", "starting_structure": "a calculated one from the Materials Project"}, "values": {"magnetic_order": "ferromagnetic", "kind_of_order_is_decided_in_this_method": true, "net_moment_μB_per_formula_unit": 2.0, "magnetisation_T": 0.054, "site_moments_μB": {"V2": 0.77, "V1": 0.26, "V3": 0.66}, "with_spin_orbit": {"sizes_of_spin_moments_μB": {"V": {"from": 0.26, "to": 0.76}}, "net_spin_moment_μB_per_formula_unit": 2.0}, "without_it_on_the_same_k_points": {"sizes_of_spin_moments_μB": {"V": {"from": 0.26, "to": 0.76}}, "net_spin_moment_μB_per_formula_unit": 2.0}, "list_of_orders_from_another_structure_or_filling": [{"order": "parallel spins", "energy_meV_per_magnetic_atom": 0}, {"order": "spins opposed in none of the V–V pairs at 4.64 Å, 1/3 at 4.96 Å and 1/3 at 5.47 Å", "energy_meV_per_magnetic_atom": 1.9}, {"order": "spins opposed in none of the V–V pairs at 4.64 Å, none at 4.96 Å and all at 5.47 Å", "energy_meV_per_magnetic_atom": 2.5}, {"order": "spins opposed in none of the V–V pairs at 4.64 Å, 1/3 at 4.96 Å and 2/3 at 5.47 Å", "energy_meV_per_magnetic_atom": 3.2}, {"order": "spins opposed in all of the V–V pairs at 4.64 Å, 1/3 at 4.96 Å and 1/3 at 5.47 Å", "energy_meV_per_magnetic_atom": 24}]}, "ground_state": {"method": "r²SCAN", "program": "dft", "energy_above_hull_meV_per_atom": 9}, "notes_on_the_results": {"notes": ["By their coarse meshes of k-points, the list's energies can be several meV off.", "The runs in the list of orders had another structure, spin state or filling of the orbitals than the ground state, so their energies don't measure the coupling of its spins.", "The crystal's relaxation began in space group R3 with 34 atoms in the primitive cell, and didn't keep that symmetry.", "This is the lowest state found from 18 collinear starts. The list's distances and energies, per magnetic atom, are from rougher runs with fewer k-points, on the structure to which parallel spins first relaxed. With the two compared states relaxed and with the full k-points, the best other state lies 2.5 meV per magnetic atom higher. The list leaves out further states, from +5.5 up. The atoms that count as magnetic here are 2/3 of the V.", "Parallel spins gain 39 meV per magnetic atom by a distortion that changes the crystal's symmetry, to which an opposed order led, and the comparison allows for that.", "Without a U, the gap in r²SCAN of a compound with moments on an open d shell can be several times too narrow."]}}